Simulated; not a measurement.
{"series": "The size of Au on a site of Ni in metals", "what_changes": "the host", "about": "These values are gathered from the members' own records, and the series may have further members that aren't given here. A pair of members is compared in the methods that have both. The methods disagree on it if two put it in opposite orders, each by more than any stated margin, and it's otherwise too close to tell if one is within that margin. Signs are counted likewise. A percentage is null where the mean size is within the margin. Agreement between methods doesn't show that they're right.", "quantities": [{"quantity": "the relaxation volume, in Å³", "methods_and_checks": ["Plane-wave PAW DFT, from supercells' stresses, with each method on its own lattice. On about 4×4×4 k-points the main method (PBEsol, or RPBE in Fe, Co and Ni) missed 63 measured volumes of solutes and vacancies in elemental metals by just over 25% of their mean size on average, with every clear sign right, which narrowly fails a mark that was set beforehand. It was worst in iron and for both vacancies that were checked, whose contractions came out about twice the measured ones. No compound was checked. The series' departures from straight lines depend on the k-mesh, and are unsure."], "members": [{"member": "B2 NiAl", "PBEsol": 8.6, "r²SCAN": 8.8, "RPBE": 9.0}, {"member": "fluorite-type NiSi2", "PBEsol": 14.5, "r²SCAN": 15.5, "RPBE": 15.5}, {"member": "orthorhombic NiSi", "PBEsol": 9.4, "r²SCAN": 9.8, "RPBE": 10.0}], "agreement": {"margin": 0.7, "all methods": {"on_each_member's_sign": {"agree": 3, "disagree": 0}, "on_each_pair's_order": {"agree": 3, "disagree": 0}}, "r²SCAN against PBEsol": {"on_each_member's_sign": {"agree": 3, "disagree": 0}, "on_each_pair's_order": {"agree": 3, "disagree": 0}, "mean_difference": 0.533, "mean_absolute_difference_as_percent_of_the_mean_size": 4.9, "mean_absolute_difference_in_changes_between_members_as_percent_of_their_mean_size": 13.6}, "RPBE against PBEsol": {"on_each_member's_sign": {"agree": 3, "disagree": 0}, "on_each_pair's_order": {"agree": 3, "disagree": 0}, "mean_difference": 0.667, "mean_absolute_difference_as_percent_of_the_mean_size": 6.2, "mean_absolute_difference_in_changes_between_members_as_percent_of_their_mean_size": 10.2}}}]}